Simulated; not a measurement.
{"formula": "Al2Si4O11", "space_group": "P-1", "property": "vacancy", "of": {"defect": "Si vacancy", "site": ["Si", "2i", 0.2324, 0.5103, 0.7021], "ends_as": "another defect, in which one Al atom has moved into the empty site", "charge": 0}, "method": {"name": "r²SCAN+rVV10 supercell, relaxed in a fixed cell", "program": "dft", "known_error": "In 25 pure metals the vacancy's energy was 0.3 eV from the measured one on average and up to 1.1 eV off, and five vacancies other than O's in compounds with a gap were 0.2 to 1.1 eV too low; no alloy or metallic compound was checked, and of magnetic compounds only two oxides, whose O vacancies were 0.3 and 0.9 eV too high."}, "notes": ["It is in a supercell of 68 atoms that repeats every 10.4 Å.", "In the compound the chemical potential of Si is at most its element's, and wherever it is lower, the vacancy costs less by as much.", "Only the neutral defect was calculated, though in a crystal with a gap a charged one may cost less.", "An element's sites are numbered in the order in which the structure lists them.", "The remaining notes are on the crystal's structure and ground state.", "The gap in r²SCAN+rVV10 is typically 20 to 30% too narrow, by our tests."], "caution": "Some of these results are doubtful; see the notes after them.", "structure": {"cell": {"a": 5.182, "b": 5.189, "c": 9.364, "alpha": 85.86, "beta": 79.27, "gamma": 61.36}, "sites": [["Al", "2i", 0.1879, 0.1873, -0.0002], ["Si", "2i", 0.2324, 0.5103, 0.7021], ["Si", "2i", 0.4129, 0.137, 0.2993], ["O", "1a", 0, 0, 0], ["O", "2i", 0.0613, 0.2812, 0.3687], ["O", "2i", 0.1163, 0.4895, 0.8749], ["O", "2i", 0.3998, 0.1813, 0.6319], ["O", "2i", 0.461, 0.6432, 0.6755], ["O", "2i", 0.449, 0.0757, 0.1259]], "relaxed_in": "r²SCAN+rVV10", "starting_structure": "a measured one from the Crystallography Open Database"}, "values": {"formation_energy_with_its_atom_put_in_its_element_eV": 14.42, "the_same_with_no_atom_moved_eV": 16.63, "element_as": "Si (space group Fd-3m)", "change_of_net_moment_muB": null}, "ground_state": {"method": "r²SCAN+rVV10", "program": "dft", "energy_above_hull_meV_per_atom": 56, "magnetic_order": "none"}, "notes_on_the_results": {"notes": ["Of the sites that DFT relaxed, the cheapest is Si1.", "Relaxing moves the nearest atoms: 4 O by 0.01 to 0.33 Å outwards. One Al atom has left its own site and ends in the empty one. The distances that shorten by 0.4 Å or more, to under 3.6 Å, are 1 Al–O from 4.88 to 1.72 Å, 1 Al–O from 6.13 to 1.74 Å, 1 Al–O from 4.24 to 1.75 Å, 1 Al–O from 3.94 to 1.77 Å, 1 O–O from 2.72 to 1.41 Å, 1 Al–Si from 7.01 to 2.99 Å and 14 more, which may include new bonds. Further out, 1 Al and 2 O move by 0.7 to 4.8 Å.", "It has no moment. A state with 2.0 μB lies 0.66 eV lower in this cell. It was set aside, since it lies higher once each has its estimated correction for band filling. That estimate is rough for such a vacancy, so its moment is unsure. The crystal's gap in r²SCAN+rVV10 is 4.84 eV, and the vacancy leaves 2.0 holes in the valence band or near it. Further empty levels lie down to about 0.1 eV under the conduction band. Electrons or holes crowd the band of so small a cell, and an estimate of that, 1.01 eV, has been taken off the energy. Even so, the vacancy's energy can lie 0.5 eV from a lone one's.", "Many real oxides, nitrides and halides trap a hole on one or two anions beside a cation's vacancy, and a functional without exact exchange tends to spread it. So such a vacancy's empty levels may lie much deeper in the gap, and nothing here shows that it is a shallow acceptor.", "A learned potential (PET-OMat) gave DFT its first guesses. It also pushed the atoms around this vacancy to look for other minima, and the lowest that it reached in that way led DFT to a higher form. 12 further starting structures for DFT had a new bond or two between the vacancy's anions. Those gave no clearly lower form. The potential also relaxed nearby atoms of other elements into the empty site. Only its lowest result was a further starting structure for DFT, with one Al moved in from 4.6 Å away, though the nearest Al lies at 3.2 Å. That led to the lowest form. A form with the site still empty could persist behind a barrier, which wasn't calculated. Such a starting structure might lower another site too. Such a search can miss a still lower form. Also relaxed: Si1 from a pushed guess, 1.04 eV higher (its largest move is O's 1.22 Å and its shortest new contact is O–O at 1.47 Å); Si2 from its first guess, 1.06 eV higher (its largest move is O's 0.87 Å and its shortest new contact is O–O at 1.47 Å); Si1 from a starting structure with bonded anions, 1.07 eV higher (its largest move is O's 0.85 Å, its shortest new contact is O–O at 1.47 Å and its highest filled level lies about 0.4 eV above the valence band); Si1 from a starting structure with bonded anions, 2.05 eV higher; Si2 from a starting structure with bonded anions, 2.20 eV higher; Si1 from a starting structure with bonded anions, 2.21 eV higher; Si2 from a starting structure with bonded anions, 2.25 eV higher. Part of that comparison is only on the relaxation's coarser k-points."]}, "run_times": {"this_property": ["The learned potential PET-OMat, relaxations of a supercell with a vacancy (67 atoms, 2 defect positions): 3.9 min on 16 vCPUs (AMD EPYC).", "r²SCAN+rVV10 relaxation in a fixed cell, 30 runs (8 k-points): from 37 s (67 atoms, 9 steps) to 2.8 min (67 atoms, spin-polarised, 19 steps) on 16 vCPUs, summing to 40 min.", "r²SCAN+rVV10 single point, 41 runs (67 atoms, spin-polarised): from 23 s (8 k-points) to 2.0 min (3×3×3 k-mesh) on 16 vCPUs (AMD EPYC), summing to 31 min.", "r²SCAN+rVV10 single point, 7 runs: from 6 s (17 atoms, 32 k-points) to 8.5 min (67 atoms, 8 k-points, spin-polarised) on 4 vCPUs, summing to 21 min.", "Together these used 21 vCPU-hours.", "Its runs, timed or not, include those on the perfect crystal, but not any shared ones behind its element's energy.", "Besides those, the learned potential PET-OMat, relaxations with an atom of another element moved into the empty site: 9 min on 16 vCPUs (AMD EPYC), for 64 vacancies at once."]}}